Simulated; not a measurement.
{"formula": "NaHoSe2", "space_group": "R-3m", "property": "dielectric response", "method": {"name": "r²SCAN perturbation theory for the field, and r²SCAN+rVV10 finite displacements for the vibrations, at 0 K", "program": "our DFT code", "known_error": "In our tests against measurements, in r²SCAN, electronic permittivities of main-group and closed-shell compounds were typically 4% too high (65 crystals), and static ones under 20 were 4% off (85, mostly measured at room temperature), but no tested crystal had 4f in the core without being an oxide."}, "notes": ["The indices and the reflectance, at normal incidence, hold well below the gap and above the vibrations, and the polarisability is by Clausius and Mossotti's relation. A single permittivity is a mean over directions, and the single index and the reflectance follow from the mean electronic permittivity. The principal indices are listed lowest first, and the birefringence is their spread.", "Tensors have x along a and y in the plane of a and b, and a Born tensor is that of the atom at its site's listed position, with a row for each direction of the field.", "The listed frequencies are harmonic, at Γ and transverse, with each degenerate set given once. Stability away from Γ wasn't calculated.", "The remaining notes are on the crystal's structure and ground state.", "Ho is calculated as trivalent, with its 4f electrons held in the core, so their moment and levels are left out. Its PAW file is pslibrary's, regenerated with an added f projector that was set by agreement with VASP.", "The gap in r²SCAN+rVV10 is usually too narrow, but the 4f levels that are left out, above all Pr's and Tb's, can really lie inside a wide gap, and make the real one narrower still."], "values": {"static_permittivity": 12.8, "electronic_permittivity": 5.47, "ionic_permittivity": 7.33, "refractive_index": 2.34, "principal_refractive_indices": [2.135, 2.433, 2.433], "birefringence": 0.298, "reflectance_below_the_gap": 0.161, "electronic_polarisability_Å3_per_formula_unit": 14.2, "static_permittivity_tensor": [[14.9, 0, 0], [0, 14.9, 0], [0, 0, 8.66]], "electronic_permittivity_tensor": [[5.92, 0, 0], [0, 5.92, 0], [0, 0, 4.56]], "born_charges_e": [{"site": "Na", "mean": 1.26, "tensor": [[1.07, 0, 0], [0, 1.07, 0], [0, 0, 1.65]]}, {"site": "Ho", "mean": 3.48, "tensor": [[4.25, 0, 0], [0, 4.25, 0], [0, 0, 1.96]]}, {"site": "Se", "mean": -2.37, "tensor": [[-2.66, 0, 0], [0, -2.66, 0], [0, 0, -1.8]]}], "infrared_active_frequencies_cm-1": [113, 148, 164, 193], "permittivity_that_each_adds": [2.03, 3.93, 1.36, 0.01], "other_optical_frequencies_cm-1": [135, 171], "highest_polar_longitudinal_frequency_cm-1": 227}, "structure": {"cell": {"a": 4.085, "c": 20.578}, "sites": [["Na", "3a", 0, 0, 0], ["Ho", "3b", 0, 0, 0.5], ["Se", "6c", 0, 0, 0.2439]], "relaxed_in": "r²SCAN+rVV10", "starting_structure": "a calculated one from the Materials Project"}, "ground_state": {"method": "r²SCAN+rVV10", "program": "our DFT code", "energy_above_hull_meV_per_atom": 0, "magnetic_order_without_4f_moments": "none"}, "notes_on_the_results": {"notes": ["Of the 7.33 that the ions add to the mean permittivity, 3.93 comes from the vibration at 148 cm⁻¹ (kinetic energy 58% Na and 34% Se), 2.03 from that at 113 cm⁻¹ (44% Ho, 35% Na and 20% Se) and 1.36 from that at 164 cm⁻¹ (46% Na, 40% Se and 14% Ho). The polar vibrations' mean frequency, weighted by what each adds and taken over inverse squares, is 137 cm⁻¹.", "The lowest optical vibration's kinetic energy is 44% Ho, 35% Na and 20% Se, and the highest one's 47% Na, 39% Ho and 14% Se.", "The structure's symmetry forbids piezoelectricity."]}, "run_times": {"this_property": ["Our DFT code, r²SCAN+rVV10 finite-difference Γ-point phonons with their ground state (4 atoms, 108 k-points): 5.1 min on 4 vCPUs (AMD EPYC).", "Our DFT code, r²SCAN DFPT permittivity and Born charges with their ground state (4 atoms, 108 k-points, 864-point k-mesh for the field's response in a reduced basis, 1,176-point k-mesh for the sum of the electric susceptibility): 3.9 min on 4 vCPUs (AMD EPYC).", "Together these used 36 vCPU-minutes."]}}